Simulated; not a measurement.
{"formula": "VCl2", "space_group": "P-3m1", "property": "lattice thermal conductivity", "of": {"temperature_K": 300}, "method": {"name": "the phonons' Boltzmann equation with three-phonon, four-phonon and isotope scattering but none by spins, and wave-like tunnelling between branches, on forces from r²SCAN+U+rVV10", "program": "The DFT code, phono3py 4.13 and FourPhonon 1.3, with our own scripts for the force constants", "known_error": "In our test of r²SCAN+rVV10 near 300 K on 14 crystals of layers or chains, and none of molecules, it was typically a factor of 1.4 from the measured value, and mostly too high. None of those was a metal or a magnet, or held hydrogen."}, "notes": ["The conductivity is a mean over directions, for the perfect lattice as it is at 0 K, whether or not that survives to this temperature.", "The force constants were fitted to the forces in 48 randomly displaced supercells, with Born charges found by perturbation theory with PBEsol+U, on the crystal as relaxed in that, with a U of 2.4 eV on V.", "Across weak bonds the value is the least sure: in three layered crystals, other random supercells moved it by 11 to 24%, and the ratio of the best direction to the worst by up to 37%.", "The strongest bonds set the cubic forces' share, which says little of a loosely held atom.", "The carriers' medians are weighted by the heat that each mode carries, and that of the free path needn't be the product of the other two. These medians follow whichever modes still carry the heat, so more scattering can raise them.", "The carriers' speed along a direction is only its part that way, and the figures that name no direction are of the mean.", "Branches are counted from the lowest at each wavevector.", "The phonons' mesh has 5,733 wavevectors, and a listed mode's share of the heat is that of all its equivalent wavevectors together. The modes nearest Γ also stand for the longer waves that the mesh misses, so their shares, and those of the lowest frequencies, depend on the mesh. The four-phonon rates are sampled at random, so the lifetime and share of a mode that is scattered mostly that way can be far off.", "The grains' walls are taken to scatter every phonon. The values by axis within one grain include tunnelling.", "The heat capacity and the diffusivity too are the vibrations' alone.", "Wavevectors q are in the reciprocal axes of the conventional cell.", "The remaining notes are on the crystal's structure and ground state.", "In our tests on five chlorides and bromides, the gap in r²SCAN with a U was up to 1.5 eV too narrow.", "r²SCAN+U+rVV10 can choose the wrong magnetic order, or give one to a crystal that really has none."], "caution": "Some of these results are doubtful; see the notes after them.", "values": {"conductivity_W_per_m_K": 14, "conductivity_by_axis_W_per_m_K": {"a": 20, "b": 20, "c": 1.7}, "isotopically_pure_conductivity_W_per_m_K": 14, "conductivity_in_100_nm_grains_W_per_m_K": 9.5, "conductivity_by_axis_within_one_100_nm_grain_W_per_m_K": {"a": 14, "b": 14, "c": 1.1}, "frequency_below_which_heat_is_carried_in_100_nm_grains_cm-1": {"50%": 86, "90%": 147}, "percent_of_heat_by_the_lowest_three_branches_in_100_nm_grains": 94, "lattice_thermal_diffusivity_mm2_per_s": 7.8, "isochoric_heat_capacity_MJ_per_m3_K": 1.76, "heat_carriers": {"median_free_path_nm": 36, "median_speed_km_per_s": 2.7, "median_lifetime_ps": 11, "percent_of_heat_capacity_that_carries_half_the_heat": 6.0}, "heat_carriers_along_the_best_direction": {"median_speed_km_per_s": 2.3, "median_lifetime_ps": 10, "percent_of_heat_capacity_that_carries_half_the_heat": 3.8}, "heat_carriers_along_the_worst_direction": {"median_speed_km_per_s": 1.4, "median_lifetime_ps": 20, "percent_of_heat_capacity_that_carries_half_the_heat": 0.42}, "frequency_below_which_heat_is_carried_cm-1": {"50%": 78, "90%": 139}, "percent_of_heat_by_frequency_cm-1": {"0 to 20": 4, "20 to 40": 12, "40 to 60": 17, "60 to 80": 18, "80 to 100": 18, "100 to 120": 13, "120 to 140": 8, "140 to 160": 5, "over 160": 5}, "percent_of_heat_by_branch": {"1": 29, "2": 35, "3": 32, "4": 1, "5": 1, "6": 0, "7 to 9": 2}, "modes_that_carry_the_most_heat": [{"branch": 3, "at": "q = (1/21, 0, 1/13)", "equivalent_wavevectors": 6, "frequency_cm-1": 26, "speed_km_per_s": 4.6, "lifetime_ps": 98, "percent_of_heat": 1.9}, {"branch": 3, "at": "q = (1/21, 0, 0)", "equivalent_wavevectors": 6, "frequency_cm-1": 25, "speed_km_per_s": 4.9, "lifetime_ps": 65, "percent_of_heat": 1.7}, {"branch": 2, "at": "q = (0, 1/21, 1/13)", "equivalent_wavevectors": 6, "frequency_cm-1": 17, "speed_km_per_s": 2.9, "lifetime_ps": 140, "percent_of_heat": 1.1}, {"branch": 2, "at": "q = (1/21, 0, 0)", "equivalent_wavevectors": 6, "frequency_cm-1": 16, "speed_km_per_s": 3.1, "lifetime_ps": 100, "percent_of_heat": 1.1}, {"branch": 3, "at": "q = (1/21, 1/21, 1/13)", "equivalent_wavevectors": 12, "frequency_cm-1": 44, "speed_km_per_s": 4.6, "lifetime_ps": 27, "percent_of_heat": 0.8}, {"branch": 3, "at": "q = (0, 1/21, 1/13)", "equivalent_wavevectors": 6, "frequency_cm-1": 27, "speed_km_per_s": 4.7, "lifetime_ps": 30, "percent_of_heat": 0.6}, {"branch": 3, "at": "q = (1/21, 1/21, 2/13)", "equivalent_wavevectors": 12, "frequency_cm-1": 47, "speed_km_per_s": 4.4, "lifetime_ps": 21, "percent_of_heat": 0.6}, {"branch": 3, "at": "q = (0, 0, 1/13)", "equivalent_wavevectors": 2, "frequency_cm-1": 13, "speed_km_per_s": 2.9, "lifetime_ps": 180, "percent_of_heat": 0.5}], "heat_capacity_weighted_anharmonic_linewidth_percent_of_frequency": 0.72, "cubic_forces_at_classical_thermal_displacements_percent_of_harmonic": 20, "four_phonon_percent_of_heat_carrying_phonons_scattering": 15, "tunnelling_percent_of_conductivity": 0}, "structure": {"cell": {"a": 3.585, "c": 5.802}, "sites": [["V", "1a", 0, 0, 0], ["Cl", "2d", "1/3", "2/3", 0.2395]], "relaxed_in": "r²SCAN+U+rVV10 (U = 1 eV on V)", "starting_structure": "a calculated one from the Materials Project"}, "ground_state": {"method": "r²SCAN+U+rVV10", "program": "dft", "energy_above_hull_meV_per_atom": 0, "magnetic_order": "antiferromagnetic"}, "notes_on_the_results": {"notes": ["The forces are those of the antiferromagnetic state that was calculated, at 0 K. Its spins then have less symmetry than the crystal, so the fit averages the force constants over their domains, and misses the harmonic forces by 4.6%. Heat that the spins carry is left out, and so is their scattering of phonons. That scattering would lower the lattice's part, above all where the spins are disordered. In our test at 300 K, MnF₂, MnO and MnTe, and NiO and Fe₂O₃ with a U, came out at 0.7 to 1.4 times their measured conductivities, but Cr₂O₃ at 3.4 times.", "The conductivity would be 28% higher without four-phonon scattering, and 16% lower in the relaxation-time approximation.", "Our own correction for the longest sound waves, which phono3py's mesh samples poorly, gives 3% of the conductivity.", "By the fitted force constants, the lowest optical mode at Γ is 199 cm⁻¹, moving the atoms mostly perpendicular to c, with 100% of its kinetic energy on Cl; and the lowest mode of the waves that double the cell, at A, is 29 cm⁻¹, moving the atoms mostly perpendicular to c, with 57% of its kinetic energy on Cl and 43% on V. Under 40 cm⁻¹ the fit can be off by tens of cm⁻¹, and can hide a weak instability. A mode can be low because its atoms are heavy, so these shares needn't show which atom is held most loosely.", "A separate calculation of its harmonic spectrum, by frozen waves, found no imaginary mode at its own wavevectors.", "The remaining notes are on the crystal's structure and ground state.", "A non-collinear magnetic order, of which none was calculated, is likely to be lower.", "In its magnetic order, a distortion strains the crystal by up to 0.7% and shifts atoms by up to 0.03 Å, which is averaged out in the structure that is given."]}, "run_times": {"this_property": ["Drawing of randomly displaced supercells: 1 s on 4 vCPUs (AMD EPYC).", "r²SCAN+U+rVV10 single point, 52 runs (spin-polarised): from 9 s (36 atoms, 4 k-points) to 40 s (60 atoms, 2×2×2 k-mesh) on 16 vCPUs (AMD EPYC), summing to 16 min.", "PBEsol+U single point (12 atoms, 32 k-points, spin-polarised): 9 s on 4 vCPUs (AMD EPYC).", "PBEsol+U relaxation (12 atoms, 32 k-points, spin-polarised, 9 steps): 27 s on 4 vCPUs (AMD EPYC).", "PBEsol+U relaxation, 2 runs (12 atoms, spin-polarised, 2 steps): 5 s (36 k-points) and 10 s (144 k-points) on 16 vCPUs (AMD EPYC).", "PBEsol+U single point with band energies, 3 runs (12 atoms, 144 k-points, spin-polarised): from 12 s (bands at 40 k-points) to 16 s (bands at 41 k-points) on 16 vCPUs (AMD EPYC), summing to 44 s.", "PBEsol+U DFPT permittivity and Born charges with their ground state (12 atoms, 50 k-points, further k-points of its own for the field's response, spin-polarised): 20 s on 16 vCPUs (AMD EPYC).", "phono3py and FourPhonon, phonon Boltzmann transport with three-phonon scattering and randomly sampled four-phonon processes, after a fit of force constants to given forces (3 atoms, 5,733 three-phonon q-points): 7.1 min on 16 vCPUs (Intel Xeon).", "Together these used 6.4 vCPU-hours."]}}